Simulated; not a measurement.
{"formula": "AgCrTaS4", "space_group": "Imma", "property": "magnetocrystalline anisotropy and orbital moments", "method": {"name": "r²SCAN with spin–orbit coupling, in the projected form, by second variation, summed by tetrahedra, without the spins' canting", "program": "dft", "known_error": "On 20 ferromagnetic metals in our tests, given their measured structures and orders, it had the measured easy direction for 16 and the anisotropy constant within a factor of two for 10, but another order can reverse its sign. r²SCAN has no unique form for spins that can tilt. On 60 random magnets with small cells, in the DFT code but with smearing, older PAW data and coarser k-meshes, the spin–orbit part in its multicollinear form, which we trust less, differed from the projected form's by a median of 21%, and had the other sign for 6."}, "notes": ["The anisotropy field is 2K/M, the magnetic hardness is √(K/μ₀M²), and the bound on the energy product is for a coercivity as large as that field.", "With so heavy an element, second variation can be a third off a self-consistent result.", "The anisotropy is for 0 K, and includes the dipolar energy. We haven't tested the orbital moments against measurements.", "An element's sites are numbered as they come in the structure.", "The remaining notes are on the crystal's structure and ground state.", "Without a U, r²SCAN can turn an insulating sulfide or selenide with moments into a metal, as r²SCAN did GaV₄S₈ in our tests, though most such metals had no gap in HSE06 either.", "r²SCAN can give a metal moments that are too large, or that the real one lacks, and can choose the wrong order."], "structure": {"cell": {"a": 7.084, "b": 7.443, "c": 10.447}, "sites": [["Ag", "4e", 0, 0.25, 0.6274], ["Cr", "4a", 0, 0, 0], ["Ta", "4c", 0.25, 0.25, 0.25], ["S", "8h", 0, 0.0174, 0.235], ["S", "8i", 0.225, 0.25, 0.0154]], "relaxed_in": "r²SCAN", "starting_structure": "a calculated one from the Alexandria database"}, "values": {"anisotropy_constant_MJ_per_m3": 0.19, "anisotropy_energy_meV_per_magnetic_atom": 0.17, "easy_axis": "c", "hard_axis": "a", "direction_is_clear_of_the_k_point_error": true, "anisotropy_field_T": 1.6, "magnetic_hardness_parameter": 1.68, "bound_on_the_energy_product_kJ_per_m3": 17, "spin_magnetisation_T": 0.29, "orbital_moments_μB": {"spins along c": {"Cr": -0.029, "Ta": -0.053}, "spins along b": {"Cr": -0.028, "Ta": -0.05}}}, "ground_state": {"method": "r²SCAN", "program": "dft", "energy_above_hull_meV_per_atom": 69, "magnetic_order": "ferromagnetic"}, "notes_on_the_results": {"notes": ["Spin–orbit coupling is added to the collinear state by second variation. In r²SCAN the spin moments within atomic spheres are Cr 2.94, Ta 0.21, S2 −0.05 μB.", "The easiest direction is c. Spins along b cost 0.165 meV per magnetic atom more, and along a, the hardest, 0.593. The barrier between the first two is K = 0.192 MJ/m³, to within about 0.051 from the k-points and how they are summed.", "In meV per magnetic atom, the energy along b less that along c is made of +0.163 from spin–orbit coupling in second variation with smearing, +0.022 from removing the smearing and −0.021 from the dipolar fields between the atoms (without a sample's shape). Half the change in each element's spin–orbit energy is Ag +0.023, Cr −0.093, Ta +0.226, S −0.027. That splits what two elements cause together equally between them, and would add up to the first part if second order were exact.", "Orbital moments are means over a site's atoms, projected on orthogonalised (Löwdin) atomic orbitals, in second variation, and positive where parallel to the atom's spin.", "The dipolar part is summed over the spin density of the run without spin–orbit coupling. It leaves out each atom's field on itself, taking an atom to be all the points that lie nearest to it. With touching spheres as the atoms, it would be −0.020 meV per magnetic atom, in place of −0.021.", "In its projected form, r²SCAN sees the spin density only along the direction that is being tested, so a tilt of the spins away from that direction has no exchange field. Symmetry lets the spins cant when they lie along some of these directions. The projected form leaves out the energy of that canting, which can exceed the whole anisotropy, and reverse its sign.", "The finest k-mesh has 5,184 points. The directions' energies are summed on it by tetrahedra, which have no smearing but converge more slowly with the k-mesh. The density, the spin and orbital moments and the elements' shares have a Gaussian smearing of 0.1 eV. The PAW data and the cutoff, of 528 eV, are the defaults of the DFT code."]}, "run_times": {"this_property": ["r²SCAN single point (14 atoms, 192 k-points, spin-polarised): 36 s on 8 vCPUs (Intel Xeon).", "NumPy and SciPy, dipolar sum over the spin density: 9 s on 8 vCPUs (Intel Xeon).", "r²SCAN single point with force-theorem magnetic anisotropy, continued from the converged state, 2 runs (14 atoms, 192 k-points, spin-polarised): 5.1 min (1,536-point k-mesh for the non-self-consistent bands) and 10 min (5,184-point k-mesh for the non-self-consistent bands) on 8 vCPUs (Intel Xeon).", "Together these used 2.2 vCPU-hours."]}}